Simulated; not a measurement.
{"material": "amorphous Sr₀.₈Hf₀.₂O₀.₇₃N₀.₃₁ on SiGe", "family": "amorphous insulators on silicon, germanium and other cubic channels", "design": {"channel": "SiGe", "host": "Sr", "guest": "Hf", "share": 0.2, "nitrogen": 0.3}, "what": "one periodic stack of amorphous Sr₀.₈Hf₀.₂O₀.₇₃N₀.₃₁ and SiGe(001), with two interfaces", "formula": "Hf12Sr47Ge44N22O54Si44", "method": "A stack is periodic, with two abrupt interfaces on SiGe(001), and has no native oxide, interlayer, hydrogen or fixed charge. The insulator has just enough extra anions to take the electrons of the faces' cut bonds. The channel is an unstrained, ordered cell of eight atoms, and not a random alloy. The insulator was melted and quenched between the faces by the learned potential PET-MAD, with every mass set to 25 u, under restraints that keep the channel whole, its back bonds free of anions, the anions apart and the film unpolarised. Then r²SCAN relaxed it for up to about eight steps at one k-point, with the channel's inner planes held, and lined up the two sides by the potentials at their atoms. The insulator's edges are medians over 6 cells of the glass alone, which PET-MAD quenched and r²SCAN relaxed. They are from PBE0 with 1/ε∞ of exact exchange, in one snapshot of PET-MAD's zero-point and 300 K vibrations. The channel's edges are HSE06's at r²SCAN's lattice, with the valence edge raised as spin–orbit coupling raises r²SCAN's. The code is our DFT code, but for the channel's lattice and spin–orbit shift and the glass's ε∞, which are VASP's.", "check_against_measurements": {"summary": "This method failed its check, against internal photoemission from one group on 12 channels and photoemission from seven groups on silicon. Between channels, a change in the insulator's conduction edge over the channel's valence edge was 0.68 eV off (root mean square), where 0.5 was allowed and predicting no change gives 0.70. A change of insulator was 0.69 eV off for electrons, against 0.64, and 0.87 for holes, against 0.92. Without silica, both were about twice as far off as predicting no change. Against internal photoemission, the conduction edges of insulators other than silica lay 0.5 eV too low on silicon, on average, and 0.5 eV too high on germanium. Barriers for holes were 0.7 eV too high on average, and Al₂O₃'s and HfO₂'s on silicon 0.9 to 2.3 eV too high. Nine of the alloy channels weren't compared, SiGe among them. The channel's gap, which the barrier for electrons subtracts, is unchecked, as are the density, the permittivity and the bonds.", "properties": {}}, "caveats": ["The potential feels no long-range field, and it sets where the ions near the interface end up, and so the interface's dipole. Melting eight pairs again in r²SCAN moved their mean barriers by up to 0.7 eV, and the standard errors leave that out.", "A stack has a gap if r²SCAN gives it over 0.3 eV at its one k-point. The others are averaged in, and the mean is unsound if they are the majority.", "By our own rule, a cell is partly crystallised if its cations' strongest Bragg peak is over half a perfect crystal's. Glassy ones have 0.15 to 0.4 of it, and some lie between.", "The hybrid's gaps of these glasses can miss those of real films by about 2 eV either way. Silica's is 9.9 eV against a measured 8.9 (Afanas'ev and Stesmans, 2000)."], "this_stack": {"electron_barrier_ev": null, "hole_barrier_ev": null, "r2scan_gap_at_one_k_point_ev": 0.05}, "mean_of_all_stacks": {"electron_barrier_ev": null, "hole_barrier_ev": null, "percent_with_a_gap": 30.0}, "partly_crystallised": false, "strongest_bragg_peak_of_the_cations": 0.216, "mean_atom_of_the_channel_faces": {"bonds_to_insulator_anions": 1.688, "bonds_to_insulator_cations": 0.062, "bonds_along_the_face": 0.125, "share_with_under_four_bonds": 0.188}, "largest_force_left_ev_angstrom": 0.496, "quench_ps": 13.8, "structure_from_learned_potential": {"lattice_angstrom": [[11.106, 0.0, 0.0], [0.0, 11.106, 0.0], [0.0, 0.0, 35.859]], "sites_fractional": [["Si", 0.9723, 0.9679, 0.3868], ["Ge", 0.2891, 0.2956, 0.3912], ["Si", 0.0684, 0.5408, 0.3968], ["Ge", 0.253, 0.7492, 0.3815], ["Si", 0.4772, 0.9309, 0.3987], ["Ge", 0.7007, 0.2086, 0.3877], ["Si", 0.5006, 0.4803, 0.3879], ["Ge", 0.7771, 0.7761, 0.3775], ["Si", 0.1366, 0.3903, 0.3505], ["Ge", 0.3895, 0.1165, 0.3559], ["Si", 0.1182, 0.8757, 0.3464], ["Ge", 0.3884, 0.6185, 0.3473], ["Si", 0.6272, 0.3684, 0.3479], ["Ge", 0.8741, 0.1266, 0.3499], ["Si", 0.6117, 0.8736, 0.3491], ["Ge", 0.8971, 0.6128, 0.3519], ["Si", 0.0074, 0.254, 0.3121], ["Ge", 0.2497, 0.0078, 0.3119], ["Si", 0.0023, 0.7476, 0.3094], ["Ge", 0.2529, 0.5051, 0.3085], ["Si", 0.5012, 0.2447, 0.3113], ["Ge", 0.7449, 0.002, 0.3107], ["Si", 0.5029, 0.7476, 0.3089], ["Ge", 0.7509, 0.5009, 0.3113], ["Si", 0.1223, 0.125, 0.271], ["Ge", 0.3778, 0.375, 0.271], ["Si", 0.1223, 0.625, 0.271], ["Ge", 0.3778, 0.875, 0.271], ["Si", 0.6223, 0.125, 0.271], ["Ge", 0.8778, 0.375, 0.271], ["Si", 0.6223, 0.625, 0.271], ["Ge", 0.8778, 0.875, 0.271], ["Si", 0.0027, 0.0, 0.2323], ["Ge", 0.2472, 0.25, 0.2323], ["Si", 0.0027, 0.5, 0.2323], ["Ge", 0.2472, 0.75, 0.2323], ["Si", 0.5027, 0.0, 0.2323], ["Ge", 0.7472, 0.25, 0.2323], ["Si", 0.5027, 0.5, 0.2323], ["Ge", 0.7472, 0.75, 0.2323], ["Si", 0.1223, 0.375, 0.1936], ["Ge", 0.3778, 0.125, 0.1936], ["Si", 0.1223, 0.875, 0.1936], ["Ge", 0.3778, 0.625, 0.1936], ["Si", 0.6223, 0.375, 0.1936], ["Ge", 0.8778, 0.125, 0.1936], ["Si", 0.6223, 0.875, 0.1936], ["Ge", 0.8778, 0.625, 0.1936], ["Si", 0.0027, 0.25, 0.1549], ["Ge", 0.2472, 0.0, 0.1549], ["Si", 0.0027, 0.75, 0.1549], ["Ge", 0.2472, 0.5, 0.1549], ["Si", 0.5027, 0.25, 0.1549], ["Ge", 0.7472, 0.0, 0.1549], ["Si", 0.5027, 0.75, 0.1549], ["Ge", 0.7472, 0.5, 0.1549], ["Si", 0.1223, 0.125, 0.1161], ["Ge", 0.3778, 0.375, 0.1161], ["Si", 0.1223, 0.625, 0.1161], ["Ge", 0.3778, 0.875, 0.1161], ["Si", 0.6223, 0.125, 0.1161], ["Ge", 0.8778, 0.375, 0.1161], ["Si", 0.6223, 0.625, 0.1161], ["Ge", 0.8778, 0.875, 0.1161], ["Si", 0.0011, 0.0042, 0.0758], ["Ge", 0.2481, 0.2479, 0.0757], ["Si", 0.001, 0.5038, 0.0784], ["Ge", 0.2485, 0.7471, 0.077], ["Si", 0.5001, 0.0036, 0.0783], ["Ge", 0.7524, 0.2448, 0.0768], ["Si", 0.5088, 0.4977, 0.0757], ["Ge", 0.7432, 0.7503, 0.0757], ["Si", 0.1171, 0.3802, 0.0392], ["Ge", 0.3808, 0.1197, 0.0365], ["Si", 0.1166, 0.871, 0.0394], ["Ge", 0.3889, 0.6287, 0.0378], ["Si", 0.63, 0.3662, 0.0369], ["Ge", 0.8812, 0.129, 0.0338], ["Si", 0.6146, 0.8822, 0.039], ["Ge", 0.873, 0.6183, 0.0378], ["Si", 0.9654, 0.2991, 0.9979], ["Ge", 0.246, 0.9828, 0.9988], ["Si", 0.017, 0.7236, 0.0008], ["Ge", 0.2436, 0.5153, 0.9993], ["Si", 0.5333, 0.224, 0.9957], ["Ge", 0.7252, 0.017, 0.9985], ["Si", 0.4793, 0.7842, 0.9974], ["Ge", 0.7964, 0.4502, 0.9995], ["N", 0.3657, 0.8705, 0.9787], ["N", 0.2673, 0.4908, 0.9497], ["O", 0.1875, 0.5388, 0.6916], ["N", 0.2955, 0.2722, 0.8542], ["O", 0.4173, 0.7963, 0.6372], ["N", 0.4474, 0.7393, 0.5209], ["O", 0.0739, 0.2764, 0.6779], ["Hf", 0.5931, 0.4567, 0.5521], ["Sr", 0.7365, 0.0764, 0.9114], ["N", 0.5859, 0.9365, 0.7002], ["Sr", 0.4823, 0.2368, 0.8965], ["O", 0.3417, 0.3972, 0.7795], ["Hf", 0.5278, 0.7634, 0.6807], ["O", 0.2029, 0.5746, 0.5187], ["N", 0.4452, 0.4464, 0.5182], ["N", 0.1579, 0.6534, 0.4127], ["Hf", 0.8584, 0.8641, 0.846], ["Sr", 0.2482, 0.0377, 0.4336], ["Sr", 0.769, 0.7359, 0.941], ["Sr", 0.4343, 0.0468, 0.6481], ["Sr", 0.5528, 0.3574, 0.8051], ["Hf", 0.0567, 0.4512, 0.6662], ["Sr", 0.856, 0.5919, 0.8091], ["Sr", 0.7532, 0.0392, 0.4619], ["O", 0.2298, 0.0015, 0.6492], ["Sr", 0.0063, 0.688, 0.7306], ["Sr", 0.7468, 0.8949, 0.7522], ["Sr", 0.2588, 0.9058, 0.5854], ["N", 0.7291, 0.4306, 0.5099], ["O", 0.7846, 0.9374, 0.9601], ["O", 0.7241, 0.3106, 0.7608], ["Sr", 0.5963, 0.1621, 0.7267], ["N", 0.0616, 0.0124, 0.571], ["O", 0.7677, 0.9325, 0.5867], ["Sr", 0.7784, 0.9307, 0.6565], ["Sr", 0.1557, 0.3898, 0.4885], ["Hf", 0.0803, 0.0827, 0.5187], ["Sr", 0.5711, 0.4055, 0.6479], ["Hf", 0.3, 0.2068, 0.8013], ["O", 0.0035, 0.4652, 0.43], ["O", 0.4094, 0.7818, 0.807], ["O", 0.4753, 0.5534, 0.5898], ["Sr", 0.0556, 0.0395, 0.6879], ["Hf", 0.8373, 0.5957, 0.5285], ["N", 0.4026, 0.3928, 0.412], ["Sr", 0.0571, 0.2352, 0.5984], ["Sr", 0.4197, 0.605, 0.7569], ["O", 0.2891, 0.8838, 0.8939], ["Hf", 0.0902, 0.5844, 0.5649], ["N", 0.4602, 0.1444, 0.7814], ["N", 0.9445, 0.0048, 0.8811], ["O", 0.0196, 0.2936, 0.9556], ["O", 0.3746, 0.7635, 0.7146], ["Sr", 0.3219, 0.478, 0.8818], ["Sr", 0.4535, 0.9563, 0.5046], ["Hf", 0.3648, 0.6033, 0.5443], ["O", 0.9791, 0.2234, 0.4881], ["N", 0.9297, 0.9616, 0.5064], ["O", 0.5738, 0.3127, 0.5839], ["O", 0.1422, 0.2273, 0.7702], ["Sr", 0.2431, 0.2557, 0.9671], ["N", 0.7204, 0.9409, 0.8206], ["O", 0.2344, 0.0132, 0.499], ["Sr", 0.5812, 0.7734, 0.5854], ["Sr", 0.9409, 0.3019, 0.7384], ["O", 0.4481, 0.0321, 0.5756], ["Sr", 0.5193, 0.5133, 0.9566], ["O", 0.1688, 0.2372, 0.5404], ["O", 0.5347, 0.9831, 0.4366], ["Sr", 0.7429, 0.4274, 0.8864], ["Sr", 0.8629, 0.6582, 0.6302], ["O", 0.3283, 0.1162, 0.925], ["Sr", 0.6697, 0.1205, 0.5663], ["O", 0.7641, 0.5003, 0.9517], ["O", 0.6722, 0.239, 0.8632], ["Sr", 0.4962, 0.9823, 0.8305], ["Sr", 0.5609, 0.3135, 0.4675], ["Hf", 0.8742, 0.3229, 0.5227], ["O", 0.6205, 0.5581, 0.7964], ["O", 0.8955, 0.5077, 0.6818], ["O", 0.1402, 0.6426, 0.9987], ["O", 0.5767, 0.5536, 0.4198], ["O", 0.5537, 0.7284, 0.9621], ["O", 0.2059, 0.2499, 0.432], ["Sr", 0.7176, 0.5276, 0.7306], ["Sr", 0.2089, 0.791, 0.8357], ["O", 0.9839, 0.7294, 0.9565], ["Sr", 0.2065, 0.8073, 0.676], ["O", 0.678, 0.7536, 0.6455], ["O", 0.9657, 0.8248, 0.6687], ["O", 0.8133, 0.7018, 0.7507], ["O", 0.836, 0.6707, 0.4793], ["Sr", 0.3602, 0.9307, 0.7531], ["N", 0.9572, 0.7118, 0.5611], ["N", 0.9744, 0.4685, 0.5324], ["O", 0.534, 0.4993, 0.8878], ["O", 0.7113, 0.5971, 0.5695], ["O", 0.1679, 0.6188, 0.8753], ["O", 0.9864, 0.8063, 0.812], ["O", 0.4643, 0.2497, 0.6793], ["O", 0.8612, 0.2346, 0.5689], ["O", 0.9371, 0.4398, 0.8591], ["Sr", 0.3837, 0.23, 0.5515], ["O", 0.5417, 0.9963, 0.8966], ["O", 0.1491, 0.9071, 0.7329], ["O", 0.2458, 0.0284, 0.817], ["N", 0.0847, 0.4796, 0.6124], ["O", 0.4647, 0.3034, 0.9638], ["O", 0.242, 0.678, 0.5843], ["O", 0.8859, 0.077, 0.7407], ["O", 0.6008, 0.1308, 0.5036], ["Hf", 0.4024, 0.9603, 0.9279], ["Sr", 0.2029, 0.7286, 0.9354], ["Sr", 0.1117, 0.4213, 0.8159], ["Sr", 0.3312, 0.5848, 0.639], ["Hf", 0.9234, 0.9002, 0.559], ["Sr", 0.2877, 0.3272, 0.7173], ["O", 0.7618, 0.2756, 0.432], ["N", 0.3595, 0.8395, 0.411], ["Sr", 0.1756, 0.0924, 0.8785], ["Sr", 0.7825, 0.1605, 0.8105], ["Sr", 0.7832, 0.5099, 0.4385], ["Sr", 0.9979, 0.7964, 0.4629], ["Sr", 0.4053, 0.6431, 0.4557], ["Sr", 0.9849, 0.2453, 0.4212], ["O", 0.0403, 0.0259, 0.4228], ["N", 0.9544, 0.0533, 0.8497], ["N", 0.6273, 0.1267, 0.9742], ["O", 0.7849, 0.7176, 0.8708], ["Sr", 0.0247, 0.4968, 0.917], ["N", 0.8635, 0.8773, 0.406], ["Sr", 0.5737, 0.6872, 0.8445], ["O", 0.9955, 0.4959, 0.7678], ["N", 0.5325, 0.5738, 0.6922], ["Sr", 0.0536, 0.0128, 0.7816]]}, "structure_after_r2scan": {"lattice_angstrom": [[11.106, 0.0, 0.0], [0.0, 11.106, 0.0], [0.0, 0.0, 35.859]], "sites_fractional": [["Si", 0.9696, 0.9691, 0.3869], ["Ge", 0.2866, 0.2933, 0.3926], ["Si", 0.0654, 0.5375, 0.3967], ["Ge", 0.2495, 0.7484, 0.3825], ["Si", 0.4755, 0.9271, 0.3985], ["Ge", 0.6945, 0.2068, 0.3883], ["Si", 0.4972, 0.4803, 0.3885], ["Ge", 0.7791, 0.7779, 0.3757], ["Si", 0.1354, 0.3861, 0.3507], ["Ge", 0.3892, 0.1156, 0.3565], ["Si", 0.1173, 0.8765, 0.3467], ["Ge", 0.3862, 0.6188, 0.3477], ["Si", 0.626, 0.3701, 0.3482], ["Ge", 0.8708, 0.1283, 0.3498], ["Si", 0.6084, 0.8708, 0.3485], ["Ge", 0.8959, 0.6102, 0.3516], ["Si", 0.0058, 0.2523, 0.3122], ["Ge", 0.2503, 0.007, 0.3121], ["Si", 0.002, 0.748, 0.3098], ["Ge", 0.2516, 0.503, 0.3092], ["Si", 0.5002, 0.2451, 0.3118], ["Ge", 0.7443, 0.0003, 0.311], ["Si", 0.5007, 0.7456, 0.3086], ["Ge", 0.7493, 0.4996, 0.3111], ["Si", 0.1223, 0.125, 0.271], ["Ge", 0.3778, 0.375, 0.271], ["Si", 0.1223, 0.625, 0.271], ["Ge", 0.3778, 0.875, 0.271], ["Si", 0.6223, 0.125, 0.271], ["Ge", 0.8778, 0.375, 0.271], ["Si", 0.6223, 0.625, 0.271], ["Ge", 0.8778, 0.875, 0.271], ["Si", 0.0027, 0.0, 0.2323], ["Ge", 0.2472, 0.25, 0.2323], ["Si", 0.0027, 0.5, 0.2323], ["Ge", 0.2472, 0.75, 0.2323], ["Si", 0.5027, 0.0, 0.2323], ["Ge", 0.7472, 0.25, 0.2323], ["Si", 0.5027, 0.5, 0.2323], ["Ge", 0.7472, 0.75, 0.2323], ["Si", 0.1223, 0.375, 0.1936], ["Ge", 0.3778, 0.125, 0.1936], ["Si", 0.1223, 0.875, 0.1936], ["Ge", 0.3778, 0.625, 0.1936], ["Si", 0.6223, 0.375, 0.1936], ["Ge", 0.8778, 0.125, 0.1936], ["Si", 0.6223, 0.875, 0.1936], ["Ge", 0.8778, 0.625, 0.1936], ["Si", 0.0027, 0.25, 0.1549], ["Ge", 0.2472, 0.0, 0.1549], ["Si", 0.0027, 0.75, 0.1549], ["Ge", 0.2472, 0.5, 0.1549], ["Si", 0.5027, 0.25, 0.1549], ["Ge", 0.7472, 0.0, 0.1549], ["Si", 0.5027, 0.75, 0.1549], ["Ge", 0.7472, 0.5, 0.1549], ["Si", 0.1223, 0.125, 0.1161], ["Ge", 0.3778, 0.375, 0.1161], ["Si", 0.1223, 0.625, 0.1161], ["Ge", 0.3778, 0.875, 0.1161], ["Si", 0.6223, 0.125, 0.1161], ["Ge", 0.8778, 0.375, 0.1161], ["Si", 0.6223, 0.625, 0.1161], ["Ge", 0.8778, 0.875, 0.1161], ["Si", 0.0019, 0.0049, 0.0762], ["Ge", 0.2464, 0.2485, 0.0763], ["Si", 0.9987, 0.5055, 0.0785], ["Ge", 0.2463, 0.7489, 0.0775], ["Si", 0.4999, 0.0041, 0.0787], ["Ge", 0.75, 0.247, 0.0765], ["Si", 0.5067, 0.5003, 0.0761], ["Ge", 0.7422, 0.751, 0.0764], ["Si", 0.1152, 0.3806, 0.0401], ["Ge", 0.3799, 0.1215, 0.0373], ["Si", 0.1197, 0.875, 0.0393], ["Ge", 0.386, 0.6318, 0.0383], ["Si", 0.6248, 0.37, 0.0367], ["Ge", 0.8818, 0.1296, 0.0343], ["Si", 0.6132, 0.8798, 0.0395], ["Ge", 0.8699, 0.6207, 0.0377], ["Si", 0.9614, 0.3031, 0.9991], ["Ge", 0.2527, 0.9825, 0.9988], ["Si", 0.0174, 0.7265, 0.0021], ["Ge", 0.2405, 0.5157, 0.0007], ["Si", 0.5279, 0.2257, 0.9967], ["Ge", 0.7263, 0.0146, 0.0004], ["Si", 0.479, 0.7826, 0.9975], ["Ge", 0.7922, 0.4516, 0.9989], ["N", 0.371, 0.8716, 0.9773], ["N", 0.264, 0.4904, 0.9512], ["O", 0.1813, 0.4865, 0.6922], ["N", 0.2701, 0.2779, 0.8441], ["O", 0.391, 0.8158, 0.6309], ["N", 0.4224, 0.7378, 0.5221], ["O", 0.0105, 0.2686, 0.6755], ["Hf", 0.5801, 0.4503, 0.5538], ["Sr", 0.711, 0.0955, 0.9162], ["N", 0.5412, 0.9273, 0.7012], ["Sr", 0.46, 0.2463, 0.8886], ["O", 0.3404, 0.3543, 0.7638], ["Hf", 0.4927, 0.7637, 0.6769], ["O", 0.1902, 0.5679, 0.5181], ["N", 0.4353, 0.4396, 0.5186], ["N", 0.1555, 0.649, 0.4126], ["Hf", 0.8237, 0.868, 0.8516], ["Sr", 0.2405, 0.0307, 0.4341], ["Sr", 0.7639, 0.7352, 0.9452], ["Sr", 0.41, 0.0479, 0.6423], ["Sr", 0.5338, 0.3654, 0.7995], ["Hf", 0.0281, 0.445, 0.6668], ["Sr", 0.871, 0.6083, 0.8109], ["Sr", 0.7495, 0.042, 0.4617], ["O", 0.196, 0.0613, 0.6539], ["Sr", 0.9872, 0.697, 0.7226], ["Sr", 0.7058, 0.8879, 0.7535], ["Sr", 0.2671, 0.8848, 0.568], ["N", 0.7201, 0.4174, 0.5129], ["O", 0.7784, 0.9421, 0.9594], ["O", 0.6893, 0.31, 0.7542], ["Sr", 0.5584, 0.16, 0.7252], ["N", 0.0608, 0.9888, 0.5707], ["O", 0.755, 0.9262, 0.5869], ["Sr", 0.7458, 0.9282, 0.6557], ["Sr", 0.149, 0.3798, 0.4913], ["Hf", 0.0718, 0.0738, 0.5198], ["Sr", 0.5417, 0.4107, 0.6486], ["Hf", 0.2932, 0.1956, 0.7946], ["O", 0.9997, 0.4633, 0.4298], ["O", 0.3767, 0.7537, 0.8019], ["O", 0.4537, 0.5439, 0.5918], ["Sr", 0.007, 0.0427, 0.6941], ["Hf", 0.8208, 0.587, 0.5281], ["N", 0.3977, 0.3936, 0.412], ["Sr", 0.0612, 0.1919, 0.605], ["Sr", 0.3495, 0.5762, 0.7415], ["O", 0.2768, 0.8936, 0.8926], ["Hf", 0.0729, 0.5814, 0.5646], ["N", 0.4687, 0.1311, 0.7891], ["N", 0.9051, 0.0382, 0.8775], ["O", 0.0146, 0.2971, 0.9569], ["O", 0.3141, 0.7455, 0.7003], ["Sr", 0.293, 0.4771, 0.8821], ["Sr", 0.4548, 0.9504, 0.4999], ["Hf", 0.3492, 0.5939, 0.5449], ["O", 0.9739, 0.2184, 0.4894], ["N", 0.9168, 0.9565, 0.5067], ["O", 0.5638, 0.3052, 0.585], ["O", 0.1264, 0.2009, 0.7634], ["Sr", 0.2358, 0.2584, 0.9684], ["N", 0.68, 0.9111, 0.8231], ["O", 0.2254, 0.0011, 0.4997], ["Sr", 0.5636, 0.7776, 0.5831], ["Sr", 0.9032, 0.2942, 0.7393], ["O", 0.4464, 0.0225, 0.5715], ["Sr", 0.51, 0.5054, 0.9541], ["O", 0.1616, 0.2216, 0.5432], ["O", 0.5428, 0.9716, 0.4356], ["Sr", 0.7269, 0.4415, 0.8764], ["Sr", 0.8375, 0.6592, 0.6277], ["O", 0.2963, 0.1383, 0.9189], ["Sr", 0.6632, 0.1165, 0.5652], ["O", 0.7618, 0.4961, 0.9505], ["O", 0.6604, 0.2428, 0.8629], ["Sr", 0.4531, 0.9604, 0.8336], ["Sr", 0.5545, 0.3145, 0.4686], ["Hf", 0.8702, 0.3139, 0.5257], ["O", 0.6637, 0.5339, 0.8102], ["O", 0.8804, 0.5301, 0.6825], ["O", 0.1388, 0.644, 0.0002], ["O", 0.5729, 0.5505, 0.4209], ["O", 0.5547, 0.7146, 0.9652], ["O", 0.2052, 0.2447, 0.4333], ["Sr", 0.7056, 0.537, 0.7338], ["Sr", 0.1869, 0.7869, 0.8374], ["O", 0.9825, 0.7326, 0.958], ["Sr", 0.17, 0.8506, 0.66], ["O", 0.6466, 0.7532, 0.6444], ["O", 0.9395, 0.836, 0.6648], ["O", 0.8078, 0.7129, 0.7524], ["O", 0.8202, 0.6612, 0.4786], ["Sr", 0.3274, 0.8985, 0.7484], ["N", 0.9387, 0.7051, 0.5593], ["N", 0.9637, 0.464, 0.5325], ["O", 0.5054, 0.4934, 0.8856], ["O", 0.6919, 0.5963, 0.5685], ["O", 0.1538, 0.6301, 0.8805], ["O", 0.9665, 0.8199, 0.8217], ["O", 0.4425, 0.2411, 0.6744], ["O", 0.8627, 0.2185, 0.5707], ["O", 0.9381, 0.4453, 0.8599], ["Sr", 0.3789, 0.2196, 0.5494], ["O", 0.5138, 0.0207, 0.8983], ["O", 0.1136, 0.898, 0.7299], ["O", 0.2311, 0.0182, 0.8134], ["N", 0.0641, 0.4964, 0.6154], ["O", 0.4614, 0.2924, 0.9618], ["O", 0.2252, 0.6753, 0.5827], ["O", 0.848, 0.0678, 0.744], ["O", 0.5867, 0.1291, 0.5024], ["Hf", 0.3737, 0.9829, 0.9284], ["Sr", 0.2035, 0.7306, 0.9376], ["Sr", 0.0808, 0.39, 0.8135], ["Sr", 0.2916, 0.5883, 0.6398], ["Hf", 0.9116, 0.8925, 0.559], ["Sr", 0.2448, 0.2756, 0.7058], ["O", 0.7585, 0.2678, 0.433], ["N", 0.3569, 0.8383, 0.4118], ["Sr", 0.1518, 0.1033, 0.8728], ["Sr", 0.7119, 0.1381, 0.8073], ["Sr", 0.7787, 0.4996, 0.4381], ["Sr", 0.9835, 0.7873, 0.4645], ["Sr", 0.3934, 0.6341, 0.457], ["Sr", 0.9821, 0.2432, 0.4225], ["O", 0.0349, 0.0271, 0.4231], ["N", 0.9242, 0.0686, 0.8455], ["N", 0.6283, 0.1287, 0.9799], ["O", 0.7689, 0.7177, 0.876], ["Sr", 0.0035, 0.5045, 0.9199], ["N", 0.8622, 0.8761, 0.4049], ["Sr", 0.5624, 0.6811, 0.8418], ["O", 0.9766, 0.4861, 0.7658], ["N", 0.5143, 0.5809, 0.6954], ["Sr", 0.0284, 0.0021, 0.7821]]}, "definitions": "The barrier for holes is the channel's valence edge less the insulator's, and that for electrons is the insulator's conduction edge less the channel's. By our own rule, the glass's valence edge passes over one filled level for every 20 anions, which in oxides usually puts it 0.2 to 0.7 eV under the highest, and with nitrogen can put it further. Its conduction edge passes over up to as many empty levels that are spread over fewer than ten atoms.", "notes_on_the_results": {"why_null": "Most of this design's stacks have no gap, so charge can cross their interfaces and pin the line-up. The mean barriers are left null, as are those of each stack with no gap."}, "run_times": ["r²SCAN and HSE06 on the channel's crystal in our DFT code (8 atoms): 40 s on 16 vCPUs (AMD EPYC).", "melt, quench and vibrations of the glass with PET-MAD, 6 runs (102 atoms): 1,720 to 3,117 s each on 4 vCPUs (AMD EPYC).", "r²SCAN relaxation of the glass in our DFT code, 6 runs (102 atoms): 354 to 1,417 s each on 16 vCPUs (Intel Xeon).", "levels of the glass in our DFT code, once with HSE06 and twice with dielectric-dependent PBE0, 6 runs (102 atoms): 553 to 1,853 s each on 16 vCPUs (AMD EPYC, Intel Xeon).", "melt and quench of the insulator on the channel with PET-MAD, 10 runs (223 atoms): 496 to 1,377 s each on 16 vCPUs (AMD EPYC, Intel Xeon).", "r²SCAN relaxation of the stack in our DFT code, 10 runs (223 atoms): 340 to 1,038 s each on 16 vCPUs (AMD EPYC, Intel Xeon)."]}